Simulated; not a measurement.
{"formula": "HfCuAl", "space_group": "Amm2", "property": "magnetic ground state among collinear orders", "method": {"name": "r²SCAN", "program": "dft", "known_error": "On metals with no moment on V to Ni or in an f shell in our tests, it told rightly whether a magnet has a net moment or is an antiferromagnet in 4 of 7, gave moments to 7 of 18 that have no magnetic order, and made weak magnets' moments several times too large. Its competing phases and elements may have used any of our builds. Put on one zero, their energies agreed within 0.13 meV per atom in nine of ten, but about one magnetic run in fifty ended in another state."}, "notes": ["The moments are spins alone, and a site's is that within a sphere whose radius is about 0.4 of its atom's shortest bond.", "A label such as Hf1 counts that element's sites, in the structure's order.", "The values with spin–orbit coupling rest on a further run, with no atom moved and the spins started along c. All the others leave it out.", "r²SCAN can give a metal moments that are too large, or that the real one lacks, and can choose the wrong order."], "caution": "Some of these results are doubtful; see the notes after them.", "values": {"magnetic_order": "ferromagnetic", "kind_of_order_is_decided_in_this_method": true, "net_moment_μB_per_formula_unit": 0.88, "magnetisation_T": 0.22, "site_moments_μB": {"Hf1": 0.52, "Hf2": 0.41, "Cu1": 0.07, "Cu2": 0.04, "Cu3": 0.07}, "spin_polarisation_at_fermi_level_percent": -1, "with_spin_orbit": {"sizes_of_spin_moments_μB": {"Hf": 0.44}, "net_spin_moment_μB_per_formula_unit": 0.84}, "without_it_on_the_same_k_points": {"sizes_of_spin_moments_μB": {"Hf": 0.46}, "net_spin_moment_μB_per_formula_unit": 0.86}, "list_of_orders": [{"order": "parallel spins", "energy_meV_per_magnetic_atom": 0}, {"order": "spins opposed in none of the Hf1–Hf1 pairs at 3.00 Å, all of the Hf1–Hf2 pairs at 3.10 Å, none at 3.17 Å, none of the Hf2–Hf2 pairs at 3.19 Å, all of the Hf1–Hf1 pairs at 5.13 Å and all of the Hf1–Hf2 pairs at 6.01 Å (0.3 μB on Hf)", "energy_meV_per_magnetic_atom": 12.4}, {"order": "spins opposed in none of the Hf1–Hf1 pairs at 3.00 Å, none of the Hf1–Hf2 pairs at 3.10 Å, half at 3.17 Å, none of the Hf2–Hf2 pairs at 3.19 Å, half of the Hf1–Hf1 pairs at 5.13 Å and none of the Hf1–Hf2 pairs at 6.01 Å (0.3 μB on Hf)", "energy_meV_per_magnetic_atom": 13.8}, {"order": "spins opposed in all of the Hf1–Hf1 pairs at 3.00 Å, none of the Hf1–Hf2 pairs at 3.10 Å, none at 3.17 Å, none of the Hf2–Hf2 pairs at 3.19 Å, none of the Hf1–Hf1 pairs at 5.13 Å and none of the Hf1–Hf2 pairs at 6.01 Å (0.4 μB on Hf)", "energy_meV_per_magnetic_atom": 17.4}]}, "structure": {"cell": {"a": 8.264, "b": 5.201, "c": 8.841}, "sites": [["Hf", "4c", 0.1817, 0, 0], ["Hf", "4c", 0.3068, 0, 0.3308], ["Cu", "2a", 0, 0, 0.495], ["Cu", "2b", 0.5, 0, 0.8289], ["Cu", "4d", 0, 0.2406, 0.2529], ["Al", "4c", 0.2373, 0, 0.6695], ["Al", "4e", 0.5, 0.2426, 0.074]], "relaxed_in": "r²SCAN", "starting_structure": "a calculated one from the Materials Project"}, "ground_state": {"method": "r²SCAN", "program": "dft", "energy_above_hull_meV_per_atom": 58}, "notes_on_the_results": {"notes": ["By their coarse meshes of k-points, the list's energies can be several meV off.", "The polarisation is averaged over about 0.1 eV, and is negative since it favours the minority spin.", "The crystal lies 58 meV per atom above another structure of this formula, one from Alexandria in space group P-62m.", "This is the lowest state found from 26 collinear starts. The list's distances and energies, per Hf, are from rougher runs with fewer k-points, on the structure relaxed from parallel spins. With the two compared states relaxed and with the full k-points, the best other state lies 12.9 meV per Hf higher. The list leaves out further states, from +14.8 up."]}}